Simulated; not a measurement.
{"formula": "SrBi2O6", "space_group": "P6_3/mcm", "property": "orbital make-up of the electronic states", "method": {"name": "r²SCAN, with Löwdin's projections of the states", "program": "our DFT code", "known_error": "In our tests on 61 crystals, our DFT code and VASP agreed within 0.05 eV on a centre and 1 point on a share nine times in ten, but another choice of orbitals often changes a share by 10 to 60% of itself, and typically moves a centre by 0.1 eV, or by 0.3 for an early metal's d and 0.7 for a metal's p."}, "notes": ["Our DFT code projects the states on free atoms' orbitals, made orthogonal by Löwdin's method, and our own script averages over energy, so counts and shares are approximate.", "A shell's centre is the mean energy of the middle 80% of its filled states, over all its element's atoms, and its marks are the means around their 10% and 90% points. Its count includes its share of the bonds, so a formally empty shell has one too.", "What a shell has below the lowest energy that is counted, as in the 2s bands of N, O and F, is left out, so its count can be short.", "Energies are from the valence-band top, and states are counted down to −12 eV, or −17 for Bi 6s. A shell may have gaps between its marks, so its centre is a mean and needn't be a level. Weight in a distant band can pull a mark far out, and the centre too.", "The shares of the highest filled and the lowest empty state are means over any states that are degenerate with them. Those within 0.3 eV can differ, since a flatter band nearby can outweigh that state.", "The rest of the states lies in shells that aren't named, such as most elements' outer s, or in no orbital, as between the atoms. Most metals' empty p shells aren't projected on, so their neighbours' counts and shares take in part of that weight.", "The empty d shell of Sr is projected on for the shares, and not for the counts.", "The d shell of Sr is wide enough to take in part of the neighbours' states, so its weight in the filled states can be too high.", "These states are calculated without spin–orbit coupling, which would split Bi 6p.", "The remaining notes are on the crystal's structure and ground state.", "The gap in r²SCAN is typically 20 to 30% too narrow, by our tests."], "caution": "The crystal's structure or ground state is in some doubt; see the notes after the results.", "structure": {"cell": {"a": 5.547, "c": 10.947}, "sites": [["Sr", "2a", 0, 0, 0.25], ["Bi", "4d", "1/3", "2/3", 0], ["O", "12k", 0.3694, 0, 0.1068]], "relaxed_in": "r²SCAN", "starting_structure": "a guess, made by putting other elements into another crystal's structure, and relaxing or resizing it with learned potentials"}, "values": {"filled_shells": {"Bi 6s": {"electrons_per_atom": 1.0, "centre_eV": -8.35, "lower_mark_eV": -9.4, "upper_mark_eV": -7.2}, "Bi 6p": {"electrons_per_atom": 1.1, "centre_eV": -3.51, "lower_mark_eV": -4.3, "upper_mark_eV": -2.1}, "O 2p": {"electrons_per_atom": 5.0, "centre_eV": -1.6, "lower_mark_eV": -4.5, "upper_mark_eV": -0.4}}, "shares_within_0.3_eV_of_the_valence_band_top_percent": {"O 2p": 98, "the rest": 2}, "shares_within_0.3_eV_of_the_conduction_band_bottom_percent": {"O 2p": 48, "Bi 6s": 24, "Sr 4d": 1, "the rest": 28}, "shares_of_the_highest_filled_state_percent": {"O 2p": 98, "the rest": 2}, "shares_of_the_lowest_empty_state_percent": {"O 2p": 44, "Bi 6s": 23, "the rest": 33}}, "ground_state": {"method": "r²SCAN", "program": "our DFT code", "energy_above_hull_meV_per_atom": 31, "magnetic_order": "none"}, "notes_on_the_results": {"notes": ["The remaining notes are on the crystal's structure and ground state.", "Another structure of this formula, a measured one (COD 1544910) in space group P-31m, lies 10 meV per atom below the crystal."]}, "run_times": {"this_property": ["Our DFT code, r²SCAN single point with density of states, 2 runs (18 atoms, 75 k-points, 720-point k-mesh for the density of states): 10 to 11 s each on 16 vCPUs (AMD EPYC).", "Of these, the runs added for the analysis of the shells (methods run: r²SCAN) used 2.7 vCPU-minutes.", "Of these, the runs added for the analysis of the band edges (methods run: r²SCAN) used 2.9 vCPU-minutes.", "A calculation may also rest on runs that weren't added for it."]}}